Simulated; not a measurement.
{"formula": "In3TeSe3", "space_group": "R-3", "property": "surface energy and work function", "of": {"face": "(1 0 -1 4)", "termination": "Se, with In at 0.97 Å and Se at 1.71 Å beneath it as cut"}, "method": {"name": "r²SCAN+rVV10 on a slab", "program": "dft"}, "notes": ["The cut isn't flat, but goes round some atoms.", "The cut breaks 4.5 In–Se (2.67 Å) and 2.3 In–Te (3.08 Å) bonds per nm², for the two new faces together.", "The slab is bare and stoichiometric. A learned potential (PET-OMat) chose its cut and starting positions, from which r²SCAN+rVV10 relaxed it, with its middle held.", "The values leave out spin–orbit coupling."], "caution": "Some of these results are doubtful; see the notes after them.", "structure": {"cell": {"a": 6.995, "c": 29.294}, "sites": [["In", "18f", 0.0003, 0.3521, 0.4285], ["Te", "6c", 0, 0, 0.1668], ["Se", "18f", 0.0008, 0.3174, 0.6149]], "relaxed_in": "r²SCAN+rVV10", "starting_structure": "a calculated one from the Alexandria database", "slab": {"atoms": 42, "thickness_A": 14.0, "surface_cell": {"a": 7.0, "b": 12.67, "gamma": 90.0}}}, "values": {"surface_energy_J_per_m2": null, "work_function_eV": null}, "ground_state": {"method": "r²SCAN+rVV10", "program": "dft", "energy_above_hull_meV_per_atom": 109, "magnetic_order": "none"}, "notes_on_the_results": {"notes": ["More than 3.5 Å below the face, neighbouring atoms move 1.3 Å against each other as the slab relaxes, so it may no longer be a piece of this crystal. So its figures are unreliable, and none is given as a value."], "on_the_method": {"known_error": "None applies, since it gives no value."}}, "run_times": {"this_property": ["The learned potential PET-OMat, first guess at the structure, which DFT may not use (14 atoms): 13 s on 4 vCPUs (AMD EPYC).", "The learned potential PET-OMat, screening and relaxations of candidate slabs, 3 runs (at most 112 atoms): from 3.2 min (1 face) to 8.8 min (15 faces) on 16 vCPUs (AMD EPYC), summing to 16 min.", "r²SCAN+rVV10 relaxation in a fixed cell, 4 runs (cell with vacuum): from 30 s (28 atoms, 36 k-points, 4 steps) to 3.3 min (56 atoms, 12 k-points, 10 steps) on 16 vCPUs (AMD EPYC), summing to 8.6 min.", "r²SCAN+rVV10 single point, 7 runs: from 29 s (28 atoms, 64 k-points, cell with vacuum) to 2.6 min (42 atoms, 40 k-points, cell with vacuum) on 16 vCPUs (AMD EPYC), summing to 10 min.", "Together these used 9.2 vCPU-hours.", "These runs were for 4 cuts of its faces together."]}}